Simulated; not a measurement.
{"formula": "TlPTeO5", "space_group": "P-1", "property": "lattice thermal conductivity", "of": {"temperature_K": 300}, "method": {"name": "the phonons' Boltzmann equation with three-phonon, four-phonon and isotope scattering, and wave-like tunnelling between branches, on forces from r²SCAN", "program": "The DFT code, phono3py 4.13 and FourPhonon 1.3, with our own scripts for the force constants", "known_error": "In our test of r²SCAN near 300 K on 7 crystals with such strongly damped phonons, it was typically a factor of 1.4 from the measured value, and mostly too low."}, "notes": ["The crystal is taken as perfectly ordered, and any mixing of its elements on one kind of site, as in a solid solution, would usually lower the conductivity, and greatly if their masses differ widely.", "The conductivity is a mean over directions, for the perfect lattice as it is at 0 K, whether or not that survives to this temperature.", "The force constants were fitted to the forces in 142 randomly displaced supercells, with Born charges found by perturbation theory with r²SCAN.", "The strongest bonds set the cubic forces' share, which says little of a loosely held atom.", "The carriers' medians are weighted by the heat that each mode carries, and that of the free path needn't be the product of the other two. These medians follow whichever modes still carry the heat, so more scattering can raise them.", "The carriers' speed along a direction is only its part that way, and the figures that name no direction are of the mean.", "Branches are counted from the lowest at each wavevector.", "The phonons' mesh has 441 wavevectors, and a listed mode's share of the heat is that of all its equivalent wavevectors together. The modes nearest Γ also stand for the longer waves that the mesh misses, so their shares, and those of the lowest frequencies, depend on the mesh. The four-phonon rates are sampled at random, so the lifetime and share of a mode that is scattered mostly that way can be far off.", "Tunnelling between branches is in the conductivity, and is left out of the shares of the heat and of the medians.", "Wavevectors q are in the reciprocal axes of the conventional cell.", "The vibrations are calculated without spin–orbit coupling, which can shift them with such heavy atoms.", "The remaining notes are on the crystal's structure and ground state.", "The gap in r²SCAN is typically 20 to 30% too narrow, by our tests."], "caution": "Some of these results are doubtful; see the notes after them.", "structure": {"cell": {"a": 6.541, "b": 6.898, "c": 7.413, "alpha": 115.97, "beta": 101.5, "gamma": 106.4}, "sites": [["Tl", "2i", 0.1489, 0.3199, 0.332], ["P", "2i", 0.1453, 0.3304, 0.8179], ["Te", "2i", 0.433, 0.8506, 0.245], ["O", "2i", 0.0912, 0.8155, 0.1949], ["O", "2i", 0.1424, 0.4873, 0.7274], ["O", "2i", 0.2366, 0.1434, 0.7039], ["O", "2i", 0.3037, 0.4838, 0.0655], ["O", "2i", 0.4343, 0.8003, 0.4775]], "relaxed_in": "r²SCAN", "starting_structure": "a guess, made by putting other elements into another crystal's structure, and relaxing or resizing it with learned potentials"}, "values": {"conductivity_W_per_m_K": 1.1, "conductivity_by_axis_W_per_m_K": {"a": 1.6, "b": 0.7, "c": 0.78}, "principal_conductivities_W_per_m_K": [0.52, 1.2, 1.6], "isotopically_pure_conductivity_W_per_m_K": 1.1, "conductivity_in_100_nm_grains_W_per_m_K": 0.98, "conductivity_by_axis_within_one_100_nm_grain_W_per_m_K": {"a": 1.5, "b": 0.63, "c": 0.71}, "frequency_below_which_heat_is_carried_in_100_nm_grains_cm-1": {"50%": 81, "90%": 408}, "percent_of_heat_by_the_lowest_three_branches_in_100_nm_grains": 33, "lattice_thermal_diffusivity_mm2_per_s": 0.6, "isochoric_heat_capacity_MJ_per_m3_K": 1.8, "heat_carriers": {"median_free_path_nm": 2.8, "median_speed_km_per_s": 1.8, "median_lifetime_ps": 1.8, "percent_of_heat_capacity_that_carries_half_the_heat": 4.4}, "heat_carriers_along_the_best_direction": {"median_speed_km_per_s": 1.5, "median_lifetime_ps": 1.1, "percent_of_heat_capacity_that_carries_half_the_heat": 3.5}, "heat_carriers_along_the_worst_direction": {"median_speed_km_per_s": 0.91, "median_lifetime_ps": 5.0, "percent_of_heat_capacity_that_carries_half_the_heat": 0.67}, "frequency_below_which_heat_is_carried_cm-1": {"50%": 64, "90%": 393}, "percent_of_heat_by_frequency_cm-1": {"0 to 100": 60, "100 to 200": 12, "200 to 300": 9, "300 to 400": 9, "400 to 500": 4, "500 to 600": 2, "over 600": 4}, "percent_of_heat_by_branch": {"1": 12, "2": 18, "3": 11, "4": 2, "5": 2, "6": 3, "7 to 48": 53}, "modes_that_carry_the_most_heat": [{"branch": 2, "at": "q = (1/9, 0, 0)", "equivalent_wavevectors": 2, "frequency_cm-1": 15, "speed_km_per_s": 2.5, "lifetime_ps": 42, "percent_of_heat": 3.7}, {"branch": 2, "at": "q = (0, 0, 1/7)", "equivalent_wavevectors": 2, "frequency_cm-1": 15, "speed_km_per_s": 2.1, "lifetime_ps": 36, "percent_of_heat": 2.5}, {"branch": 3, "at": "q = (0, 0, 1/7)", "equivalent_wavevectors": 2, "frequency_cm-1": 26, "speed_km_per_s": 3.1, "lifetime_ps": 17, "percent_of_heat": 2.4}, {"branch": 2, "at": "q = (0, 1/7, 0)", "equivalent_wavevectors": 2, "frequency_cm-1": 15, "speed_km_per_s": 1.8, "lifetime_ps": 41, "percent_of_heat": 2.0}, {"branch": 3, "at": "q = (0, 1/7, −1/7)", "equivalent_wavevectors": 2, "frequency_cm-1": 22, "speed_km_per_s": 2.6, "lifetime_ps": 14, "percent_of_heat": 1.6}, {"branch": 3, "at": "q = (0, 1/7, 0)", "equivalent_wavevectors": 2, "frequency_cm-1": 27, "speed_km_per_s": 2.9, "lifetime_ps": 11, "percent_of_heat": 1.4}, {"branch": 3, "at": "q = (1/9, 0, 0)", "equivalent_wavevectors": 2, "frequency_cm-1": 27, "speed_km_per_s": 2.8, "lifetime_ps": 13, "percent_of_heat": 1.4}, {"branch": 1, "at": "q = (1/9, −1/7, 1/7)", "equivalent_wavevectors": 2, "frequency_cm-1": 16, "speed_km_per_s": 2.2, "lifetime_ps": 16, "percent_of_heat": 1.0}], "heat_capacity_weighted_anharmonic_linewidth_percent_of_frequency": 4.3, "cubic_forces_at_classical_thermal_displacements_percent_of_harmonic": 13, "four_phonon_percent_of_heat_carrying_phonons_scattering": 20, "tunnelling_percent_of_conductivity": 23}, "ground_state": {"method": "r²SCAN", "program": "dft", "energy_above_hull_meV_per_atom": 0, "magnetic_order": "none"}, "notes_on_the_results": {"notes": ["The direction of the lowest principal value lies 28° from b.", "The conductivity would be 23% higher without four-phonon scattering, and unchanged in the relaxation-time approximation.", "Our own correction for the longest sound waves, which phono3py's mesh samples poorly, gives 8% of the conductivity.", "The grains' walls are taken to scatter every phonon. The conductivity in grains includes 0.25 W/(m K) of tunnelling, which was calculated again with the walls' scattering added to the modes' widths. The values by axis within one grain include tunnelling.", "Tunnelling isn't calculated again for the mean values without four-phonon scattering and with one isotope of each element, but is held at 0.25 W/(m K).", "By the fitted force constants, the lowest optical mode at Γ is 35 cm⁻¹, with 97% of its kinetic energy on Tl; and the lowest mode of the waves that double the cell, at q = (1/2, 1/2, 0), is 16 cm⁻¹, with 71% of its kinetic energy on Tl, 14% on O and 13% on Te. Under 40 cm⁻¹ the fit can be off by tens of cm⁻¹, and can hide a weak instability. A mode can be low because its atoms are heavy, so these shares needn't show which atom is held most loosely.", "At 300 K its phonons are strongly damped. Heat then also shifts their frequencies, which is left out, and can change the value by a third or more.", "A separate calculation of its harmonic spectrum, by frozen waves, found no imaginary mode at its own wavevectors."]}, "run_times": {"this_property": ["Drawing of randomly displaced supercells: 2 s on 4 vCPUs (AMD EPYC).", "r²SCAN single point, 92 runs: from 5 s (48 atoms, 2×2×2 k-mesh) to 35 s (80 atoms, 4 k-points) on 16 vCPUs, summing to 15 min.", "r²SCAN single point, 54 runs: from 6 s (64 atoms, 2 k-points) to 14 s (80 atoms, 2 k-points) on 4 vCPUs (AMD EPYC), summing to 8.6 min.", "r²SCAN DFPT permittivity and Born charges with their ground state (16 atoms, 36 k-points, further k-points of its own for the field's response): 34 s on 16 vCPUs (Intel Xeon).", "phono3py and FourPhonon, phonon Boltzmann transport with three-phonon scattering and randomly sampled four-phonon processes, after a fit of force constants to given forces (16 atoms, 441 three-phonon q-points): 8.2 min on 16 vCPUs (AMD EPYC).", "Together these used 6.9 vCPU-hours."]}}